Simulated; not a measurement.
{"film": "amorphous InGaZnO₄ (cooled at 270 K/ps)", "defect": "an oxygen vacancy", "method": "Plane-wave PAW DFT in VASP 6.6.1, with the potentials In_d, Ga_d_GW, Zn, O and H, at 450 eV, in a periodic amorphous cell of about 72 metal atoms, made self-consistent at the one k-point (¼, ¼, ¼). Each run begins with a rough one in PBEsol, which in a charged cell gives a BRMIX warning, as it starts from neutral atoms. Every run is a single point at a structure that r²SCAN relaxed in our DFT code, in a cell that a learned potential had quenched. A defect's structure is a minimum from a search about one site. It needn't be the lowest there, nor its charge the stable one. The cell has one defect for about 100 O, and a uniform background cancels any charge. Its O are matched to the perfect film's by the least movement, which also names any vacant site, and a distance from the defect is from the nearest of that site and its H. The O K edge is the absorption of X-rays by one O's 1s electron, in the dipole approximation, as the mean of three polarisations. The cell is made self-consistent, without spin, with a whole 1s electron or half of one taken from that O and from the cell, in the meta-GGA r²SCAN or LAK. With that density held, the empty levels are found at four special k-points. A line's energy is its level, plus the cost in total energy of the whole hole in the same functional, plus one constant for each method, which puts crystalline ZnO's highest peak at 537.6 eV, the median of seven published spectra, which span 1.1 eV. Lines are Gaussians, 1 eV wide at half height, and there are no vibrations or excitations of a second electron. Everything is for 528 to 548 eV. The edge is where the cross-section first reaches 0.25 Mb, the mean energy is weighted by it, and a peak is a maximum that stands out by 3% of the highest. An initial-state shift is the depth of r²SCAN's 1s level with no hole, less the mean in the perfect cell. For that, the levels of the half of the atoms that lie furthest from the defect are aligned with the perfect cell's. The O is the hydroxyl's, or at a vacancy the one within 4 Å whose level the vacancy changes most, up or down. It's compared with the O at the same site of the perfect film. A film's spectrum would be the mean over all its O. In, Ga and Zn count as bonded to O within 2.65, 2.35 and 2.5 Å, and to H within 2.45, 2.2 and 2.25, and H to O within 1.3.", "film's_making": "The film is modelled by 8 cubic, periodic and stoichiometric cells of 168 atoms, with no surface and no hydrogen of their own. A learned potential cooled each from a melt, at 270 K/ps from 1,900 to 700 K, at no pressure. r²SCAN relaxed the cells to zero pressure, though a cube keeps a shear stress of about 1 GPa, and aged them: it put a vacancy (neutral, and +2) or a proton at each O, or a hydride beside each metal atom, relaxed, undid that and relaxed again, and kept any form that was over 0.04 eV lower with no O–O or metal–metal bond. A wider search can still find lower ones. A sputtered or ALD film isn't made so, and its structure may differ.", "known_errors": "At three sites in r²SCAN with a whole hole, a 3×3×3 mesh in place of the four k-points changed the cross-section by 1% on average, and moved the edge and peaks by at most 0.1 eV, though a faint peak can come or go. No larger cell was tried, and no second code has repeated a spectrum.", "lab_check": "Six measured peaks of crystalline β-Ga₂O₃, In₂O₃ and Mg(OH)₂ were compared with our nearest ones. On the scale that we had fixed beforehand, from the highest peaks of ZnO and MgO, r²SCAN's with a whole hole were 1.0 eV off on average, or 30% of the peaks' spacing, which misses our bar of 15%. That matched different peaks of MgO, so after seeing the spectra we set the scale here on ZnO alone. On it the miss is 0.5 eV (15%) with a whole hole in either functional, which is no fresh test. Half a hole does as well on the oxides, but gives no separate first peak in the hydroxide. The heights weren't checked, and we found no measured spectrum of a film like these or of a defect.", "series": "O K edges: oxygen vacancies in amorphous InGaZnO₄ (cooled at 270 K/ps)", "cell": {"name": "cell 7, site 154", "atoms_with_no_defect": "In24 Ga24 Zn24 O96", "side_Å": 12.9, "film's_density_g/cm³": 5.75}, "charge": "0", "metals_about_the_vacant_site_in_the_perfect_film": "InGaZn", "atoms_within_4_Å_of_the_defect_or_described_below,_by_their_numbers_in_this_cell,_xyz_in_Å": "the vacant site: 0.00 0.00 0.00; Ga 27: 0.30 0.93 1.27; In 14: 1.74 -0.36 -1.66; Zn 50: -2.50 -0.05 -0.40; O 158: -0.28 2.71 0.63; Zn 49: -0.53 2.36 -1.46; O 104: -1.12 0.57 2.60; O 119: 0.80 1.39 -2.42; O 92: -2.28 -1.55 0.98; In 8: -0.69 -1.51 2.54; O 115: 0.25 -2.13 -2.15; O 162: 1.85 1.24 2.22; O 140: -2.35 1.82 -1.15; O 93: 2.59 -1.93 -0.60; O 78: -2.53 -0.94 -2.09; O 159: 3.08 1.14 -0.94; Zn 57: 2.59 -1.88 1.30; Ga 35: -1.53 -2.44 -2.13; In 20: -2.35 2.54 1.15; Zn 59: 1.27 -3.30 -1.03; O 121: 1.25 -2.35 2.57; O 85: -3.60 0.85 1.02", "about_this_form": ["In r²SCAN this form's highest filled level lies over the conduction edge or within 0.3 eV of it, so in a larger cell the band may take its electrons."], "O": "atom 93", "is": "the most changed O within 4 Å", "neighbours_(and_how_many_O_each_metal_has)": "Zn at 1.90 Å (4 O), Zn at 1.95 Å (4 O), In at 2.09 Å (5 O), Zn at 2.09 Å (5 O)", "from_the_defect_Å": 3.29, "in_the_perfect_film": "Zn at 1.89 Å (4 O), Zn at 1.94 Å (4 O), Zn at 2.08 Å (5 O), In at 2.11 Å (6 O)", "moved_from_there_Å": 0.03, "initial-state_shift_in_r²SCAN_eV": -0.31, "of_which_the_change_from_the_perfect_film_eV": 0.18, "absorption_in_the_perfect_film": {"cross-section_in_Mb_at_every_0.5_eV_from_528_eV": {"r²SCAN, whole hole": "0.00 0.00 0.00 0.00 0.00 0.02 0.04 0.10 0.21 0.40 0.64 0.85 0.90 0.82 0.70 0.65 0.76 0.77 0.65 0.68 0.90 0.99 0.92 0.86 0.80 0.64 0.52 0.45 0.37 0.34 0.37 0.40 0.42 0.43 0.45 0.49 0.42 0.33 0.31 0.34 0.32", "r²SCAN, half a hole": "0.00 0.00 0.00 0.00 0.02 0.04 0.08 0.14 0.24 0.38 0.60 0.78 0.85 0.81 0.72 0.79 0.85 0.72 0.63 0.76 0.97 1.08 1.10 1.12 1.07 0.92 0.75 0.58 0.48 0.49 0.51 0.52 0.52 0.54 0.57 0.55 0.45 0.40 0.42 0.40 0.36", "LAK, whole hole": "0.00 0.00 0.00 0.00 0.00 0.02 0.05 0.12 0.26 0.47 0.68 0.81 0.83 0.77 0.66 0.66 0.75 0.71 0.61 0.68 0.89 0.95 0.89 0.82 0.75 0.62 0.51 0.41 0.34 0.34 0.39 0.42 0.42 0.41 0.44 0.46 0.39 0.31 0.32 0.33 0.30"}, "peaks_in_eV_(and_Mb)": {"r²SCAN, whole hole": "533.9 (0.90), 536.2 (0.79), 538.4 (1.00), 545.5 (0.49)", "r²SCAN, half a hole": "534.0 (0.85), 535.9 (0.86), 539.6 (1.12), 545.1 (0.58)", "LAK, whole hole": "533.8 (0.83), 536.1 (0.76), 538.3 (0.95), 545.4 (0.46)"}, "edge_eV": {"r²SCAN, whole hole": 532.13, "r²SCAN, half a hole": 532.04, "LAK, whole hole": 531.97}, "mean_energy_eV": {"r²SCAN, whole hole": 538.88, "r²SCAN, half a hole": 539.21, "LAK, whole hole": 538.82}}, "absorption_with_the_defect": {"cross-section_in_Mb_at_every_0.5_eV_from_528_eV": {"r²SCAN, whole hole": "0.00 0.00 0.00 0.00 0.00 0.02 0.08 0.20 0.32 0.44 0.59 0.69 0.77 0.78 0.69 0.65 0.70 0.71 0.60 0.60 0.76 0.87 0.91 0.95 0.90 0.78 0.64 0.51 0.40 0.36 0.36 0.38 0.41 0.44 0.49 0.51 0.43 0.34 0.33 0.34 0.32", "r²SCAN, half a hole": "0.00 0.00 0.00 0.01 0.03 0.07 0.16 0.27 0.37 0.48 0.60 0.68 0.77 0.76 0.71 0.76 0.80 0.68 0.59 0.67 0.81 0.92 1.05 1.11 1.12 1.06 0.88 0.65 0.53 0.50 0.49 0.50 0.52 0.56 0.59 0.56 0.46 0.41 0.43 0.40 0.36", "LAK, whole hole": "0.00 0.00 0.00 0.00 0.01 0.03 0.10 0.21 0.35 0.50 0.60 0.63 0.72 0.74 0.67 0.65 0.70 0.66 0.56 0.59 0.75 0.84 0.89 0.91 0.85 0.75 0.62 0.47 0.37 0.35 0.37 0.40 0.42 0.43 0.47 0.47 0.39 0.33 0.33 0.34 0.31"}, "peaks_in_eV_(and_Mb)": {"r²SCAN, whole hole": "534.3 (0.79), 536.3 (0.73), 539.5 (0.95), 545.3 (0.51)", "r²SCAN, half a hole": "534.2 (0.78), 535.9 (0.80), 539.8 (1.12), 545.0 (0.59)", "LAK, whole hole": "534.3 (0.75), 536.1 (0.70), 539.3 (0.92), 545.2 (0.48)"}, "edge_eV": {"r²SCAN, whole hole": 531.7, "r²SCAN, half a hole": 531.4, "LAK, whole hole": 531.63}, "mean_energy_eV": {"r²SCAN, whole hole": 538.98, "r²SCAN, half a hole": 539.2, "LAK, whole hole": 538.93}}, "change_from_the_perfect_film_eV": {"edge": {"r²SCAN, whole hole": -0.43, "r²SCAN, half a hole": -0.64, "LAK, whole hole": -0.34}, "mean energy": {"r²SCAN, whole hole": 0.1, "r²SCAN, half a hole": -0.01, "LAK, whole hole": 0.11}}, "run_times": ["r²SCAN ground state, with core levels and field gradients, in VASP, 2 runs (167 to 168 atoms): 680 to 831 s each on 16 vCPUs (AMD EPYC).", "r²SCAN single point with a core hole, and its absorption at that density, in VASP, 2 runs (167 to 168 atoms): 1,327 to 1,487 s each on 16 vCPUs (AMD EPYC).", "r²SCAN single point with half a core hole, and its absorption at that density, in VASP, 2 runs (167 to 168 atoms): 2,235 to 2,561 s each on 16 vCPUs (Intel Xeon).", "LAK single point with a core hole, and its absorption at that density, in VASP, 2 runs (167 to 168 atoms): 2,344 to 2,591 s each on 16 vCPUs (AMD EPYC, Intel Xeon).", "LAK ground state, with core levels and field gradients, in VASP, 2 runs (167 to 168 atoms): 944 to 1,142 s each on 16 vCPUs (AMD EPYC, Intel Xeon)."]}